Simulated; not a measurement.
{"formula": "Li2Ca2BiSb", "space_group": "P-6m2", "property": "effective masses", "method": {"name": "r²SCAN+rVV10 without spin–orbit coupling or phonons, as the bare bands' conductivity masses, averaged over each edge's carriers at 300 K", "program": "The DFT code and BoltzTraP2 26.3.1", "known_error": "Without spin–orbit coupling, masses in compounds of Tl, Pb, Bi, Po or At can be far off, and in our tests on two lead chalcogenides were about four times the measured ones or more."}, "notes": ["A carrier's mass is the harmonic mean over directions.", "The distance to the next band is the least at one k-point, among the states within 0.1 eV of the edge.", "Spin–orbit coupling on its heavy atoms can change the masses markedly.", "The remaining notes are on the crystal's structure and ground state.", "Without spin–orbit coupling, the gap in r²SCAN+rVV10 of a compound of Pb, Bi or Po can be far wider than the real one, as it is in PbTe and Bi₂Te₃.", "With spin–orbit coupling a gap in r²SCAN+rVV10 is usually too narrow, so it needn't be nearer the real one than the gap without."], "structure": {"cell": {"a": 4.721, "c": 7.791}, "sites": [["Li", "1a", 0, 0, 0], ["Li", "1d", "1/3", "2/3", 0.5], ["Ca", "2i", "2/3", "1/3", 0.2471], ["Bi", "1b", 0, 0, 0.5], ["Sb", "1c", "1/3", "2/3", 0]], "relaxed_in": "r²SCAN+rVV10", "starting_structure": "a calculated one from the Open Quantum Materials Database"}, "values": {"electron_mass_mₑ": 0.42, "electron_masses_by_direction_mₑ": {"in the ab plane": 0.33, "along c": 0.98}, "electron_density_of_states_mass_mₑ": 1.3, "effective_density_of_conduction_states_at_300_K_per_cm3": 3.7e+19, "conduction_bottom_at": "M", "distance_to_the_next_conduction_band_eV": 0.88, "hole_mass_mₑ": 0.2, "hole_masses_by_direction_mₑ": {"in the ab plane": 0.58, "along c": 0.087}, "hole_density_of_states_mass_mₑ": 0.29, "effective_density_of_valence_states_at_300_K_per_cm3": 3.9e+18, "valence_top_at": "Γ", "distance_to_the_next_valence_band_eV": 0.38}, "ground_state": {"method": "r²SCAN+rVV10", "program": "dft", "energy_above_hull_meV_per_atom": 30, "magnetic_order": "none"}, "run_times": {"this_property": ["r²SCAN+rVV10 single point with band energies, 3 runs (6 atoms, 196 k-points): from 11 s (bands at 130 k-points) to 13 s (bands at 118 k-points) on 4 vCPUs (Intel Xeon), summing to 37 s.", "r²SCAN+rVV10 single point with band energies, 3 runs (6 atoms, 196 k-points): from 10 s (bands at 320 k-points) to 11 s (bands at 208 k-points) on 16 vCPUs (Intel Xeon), summing to 31 s.", "BoltzTraP2, band interpolation and Boltzmann transport (6 atoms, 4 bands, 464 irreducible k-points): 36 s on 4 vCPUs (AMD EPYC).", "Together these used 13 vCPU-minutes."]}}